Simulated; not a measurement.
{"formula": "Ba2AlTaO6", "space_group": "R-3m", "property": "band gap", "method": {"name": "HSE06, without phonons or spin–orbit coupling, but for the values that name the coupling", "program": "dft"}, "notes": ["The change that spin–orbit coupling makes to the gap is from HSE06 made self-consistent with it."], "caution": "The crystal's structure or ground state is in some doubt; see the notes after the results.", "values": {"band_gap_eV": 4.88, "gap_type": "direct", "valence_top_at": "Γ", "conduction_bottom_at": "Γ", "least_direct_gap_eV": 4.88, "band_gap_with_spin_orbit_eV": 4.85, "least_direct_gap_with_spin_orbit_eV": 4.85}, "structure": {"cell": {"a": 5.757, "c": 28.121}, "sites": [["Ba", "6c", 0, 0, 0.1324], ["Ba", "6c", 0, 0, 0.2824], ["Al", "3a", 0, 0, 0], ["Al", "3b", 0, 0, 0.5], ["Ta", "6c", 0, 0, 0.4065], ["O", "18h", 0.1484, 0.8516, 0.4567], ["O", "18h", 0.1632, 0.8368, 0.0388]], "relaxed_in": "r²SCAN", "starting_structure": "a calculated one from the Alexandria database"}, "ground_state": {"method": "r²SCAN", "program": "dft", "energy_above_hull_meV_per_atom": 28, "band_gap_eV": 3.83, "band_gap_with_spin_orbit_eV": 3.79, "magnetic_order": "none"}, "notes_on_the_results": {"notes": ["The remaining notes are on the crystal's structure and ground state.", "Another structure of this formula, one from Alexandria in space group Fm-3m, lies 28 meV per atom below the crystal."], "on_the_method": {"known_error": "In our tests on 35 oxides of early transition metals to which it gave over 4 eV, HSE06's gap was always wider than the measured one, mostly an edge of absorption, by 1.0 eV on average."}}, "run_times": {"this_property": ["HSE06 single point with band energies (20 atoms, 25 k-points, bands at 3 k-points): 20 s on 16 vCPUs (AMD EPYC).", "HSE06 single point (20 atoms, 16 k-points): 9 s on 16 vCPUs (AMD EPYC).", "HSE06+SOC single point (20 atoms, 16 k-points): 45 s on 16 vCPUs (AMD EPYC).", "Together these used 20 vCPU-minutes."]}}